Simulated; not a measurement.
{"material": "β-Al₀.₂₅Ga₁.₇₅O₃/β-Al₁.₅Ga₀.₅O₃ on β-Al₁.₅Ga₀.₅O₃(010)", "family": "junctions of β-Ga₂O₃'s alloys", "design": {"substrate": "beta-Al1.5Ga0.5O3", "face": "010", "first": "beta-Al0.25Ga1.75O3", "second": "beta-Al1.5Ga0.5O3"}, "junction": "β-Al₀.₂₅Ga₁.₇₅O₃/β-Al₁.₅Ga₀.₅O₃ on β-Al₁.₅Ga₀.₅O₃(010)", "structure": "β-gallia", "substrate": "β-Al₁.₅Ga₀.₅O₃", "face": "(010)", "method": {"program": "dft", "version": "0.2.0 for most permittivities and relaxations of superlattices", "settings": "PAW at 520 eV. Each layer is relaxed in r²SCAN as a strained bulk crystal. Its band edges are those of a dielectric-dependent hybrid, which is PBE0 with its share of exact exchange set once to the inverse of the layer's electronic permittivity in r²SCAN. r²SCAN adds the shifts from a finer k-mesh and from spin–orbit coupling. The potentials at the atoms of an r²SCAN superlattice line up the two layers, whose middles are held while the interfaces relax, and the barriers are the mean of its two interfaces'."}, "check_against_measurements": {"summary": "The barrier for electrons was compared with 10 measured junctions of β-(Al,Ga)₂O₃ on β-Ga₂O₃ (Bhuiyan et al., 2020, 2021 and 2023; Wakabayashi et al., 2018), each a valence offset from photoemission plus measured gaps, with up to 52% Al, which was rounded to eighths. Its mean error was 0.07 eV in a value and 0.12 eV in a change between two junctions, but nine of the ten come from one laboratory and are uncertain by 0.15 to 0.2 eV, and four are on (100), which isn't offered here since its calculated value depends by up to 0.2 eV on where the alloy's cell is cut. The barrier for holes, on which the type of alignment rests, failed its check, and the face's effect, alloys with In or more Al, other substrates and the gaps are unchecked.", "properties": {"barrier for electrons": {"bar": "met", "least_change_taken_as_resolved": "0.2 eV"}}, "failed": {"barrier for holes": "an error in a change of 0.133 eV, against a bar of 0.06 and 0.125 for predicting no change"}}, "warnings": "An alloy is one small ordered cell, the interfaces are undoped, and the atoms don't vibrate. Whether a layer could be grown, or would relax its strain, separate or take another structure, is untested.", "definitions": "The barrier for electrons is the second layer's conduction edge less the first's, and that for holes is the first's valence edge less the second's. Of the four methods, the last is the result, and the only one that the check against measurements speaks of. The substrate only sets the lattice in the plane. Strain is positive under tension, against a lattice that in an alloy is interpolated linearly between calculated ones.", "barriers_from_the_first_layer_into_the_second_eV": {"r²SCAN": {"electrons": 1.227, "holes": -0.155}, "HSE06": {"electrons": 1.168, "holes": -0.106}, "dielectric-dependent hybrid": {"electrons": 1.337, "holes": 0.2}, "that hybrid with spin–orbit coupling": {"electrons": 1.337, "holes": 0.2}}, "calculated_alignment": "straddling (type I)", "layers": [{"material": "β-Al₀.₂₅Ga₁.₇₅O₃", "is_an_ordered_model_of_an_alloy": true, "strains_along_the_cell_vectors_in_the_plane_percent": [-2.04, -2.29], "principal_strains_in_the_plane_percent": [-2.38, -2.01], "strain_along_the_growth_percent": 1.21, "mean_bonds_A": {"Al–O": 1.929, "Ga–O": 1.978, "Ga–O in tetrahedra": 1.829}, "electronic_permittivity_r2scan": 3.63, "share_of_exact_exchange": 0.275, "orbitals_of_the_edges_r2scan": {"valence": {"O 2p": 0.984, "Ga 3d": 0.013}, "conduction": {"O 2s": 0.323, "O 2p": 0.028, "Al 3s": 0.039, "Ga 4s": 0.604}}, "gap_eV": {"r²SCAN": 3.399, "HSE06": 4.544, "dielectric-dependent hybrid": 5.527, "that hybrid with spin–orbit coupling": 5.528}, "structure_before_relaxing_A": {"symbols": ["O", "O", "O", "O", "O", "O", "O", "O", "O", "O", "O", "O", "Al", "Ga", "Ga", "Ga", "Ga", "Ga", "Ga", "Ga"], "cell": [[5.667, 0.0, 0.0], [-2.881247, 11.565508, 0.0], [0.0, 0.0, 3.063527]], "positions": [[0.147964, 1.908309, 0.0], [2.692065, 2.000833, 0.0], [0.027321, 5.736492, 0.0], [2.758433, 5.829016, 0.0], [0.093688, 9.564675, 0.0], [2.637789, 9.657199, 0.0], [4.199056, 0.046262, 1.531764], [1.534311, 3.781921, 1.531764], [4.078412, 3.874445, 1.531764], [-1.292659, 7.691063, 1.531764], [1.251442, 7.783587, 1.531764], [-1.413303, 11.519246, 1.531764], [2.907938, 3.932273, 0.0], [-0.122185, 7.633235, 0.0], [1.318439, 1.850481, 1.531764], [1.467315, 9.715027, 1.531764], [4.245953, 1.040896, 0.0], [-1.4602, 10.524612, 0.0], [-0.019576, 4.741858, 1.531764], [2.805329, 6.82365, 1.531764]]}, "structure_after_relaxing_A": {"symbols": ["O", "O", "O", "O", "O", "O", "O", "O", "O", "O", "O", "O", "Al", "Ga", "Ga", "Ga", "Ga", "Ga", "Ga", "Ga"], "cell": [[5.667, 0.0, 0.0], [-2.881247, 11.565508, 0.0], [0.0, 0.0, 3.059599]], "positions": [[0.141196, 1.979316, 0.0], [2.697325, 2.05233, 0.0], [0.00432, 5.717065, 0.0], [2.779562, 5.757926, 0.0], [0.111745, 9.570576, 0.0], [2.657039, 9.631984, 0.0], [4.222265, 0.054641, 1.5298], [1.581774, 3.818736, 1.5298], [4.028799, 3.865379, 1.5298], [-1.31992, 7.702935, 1.5298], [1.239798, 7.752505, 1.5298], [-1.419409, 11.547343, 1.5298], [2.907637, 3.932029, 0.0], [-0.1404, 7.612265, 0.0], [1.324174, 1.877549, 1.5298], [1.484141, 9.708333, 1.5298], [4.24556, 1.059366, 0.0], [-1.446886, 10.539587, 0.0], [-0.034701, 4.710467, 1.5298], [2.793514, 6.76475, 1.5298]]}}, {"material": "β-Al₁.₅Ga₀.₅O₃", "is_an_ordered_model_of_an_alloy": true, "strains_along_the_cell_vectors_in_the_plane_percent": [0.0, 0.0], "principal_strains_in_the_plane_percent": [0.0, 0.0], "strain_along_the_growth_percent": -0.4, "mean_bonds_A": {"Al–O": 1.926, "Al–O in tetrahedra": 1.77, "Ga–O in tetrahedra": 1.836}, "electronic_permittivity_r2scan": 3.15, "share_of_exact_exchange": 0.317, "orbitals_of_the_edges_r2scan": {"valence": {"O 2p": 0.98, "Al 3p": 0.01}, "conduction": {"O 2s": 0.3, "O 2p": 0.087, "Al 3s": 0.254, "Al 3p": 0.016, "Ga 4s": 0.34}}, "gap_eV": {"r²SCAN": 4.471, "HSE06": 5.606, "dielectric-dependent hybrid": 7.064, "that hybrid with spin–orbit coupling": 7.064}, "structure_before_relaxing_A": {"symbols": ["O", "O", "O", "O", "O", "O", "O", "O", "O", "O", "O", "O", "Al", "Al", "Al", "Al", "Al", "Al", "Ga", "Ga"], "cell": [[5.667, 0.0, 0.0], [-2.881247, 11.565508, 0.0], [0.0, 0.0, 2.942]], "positions": [[0.147964, 1.908309, 0.0], [2.692065, 2.000833, 0.0], [0.027321, 5.736492, 0.0], [2.758433, 5.829016, 0.0], [0.093688, 9.564675, 0.0], [2.637789, 9.657199, 0.0], [4.199056, 0.046262, 1.471], [1.534311, 3.781921, 1.471], [4.078412, 3.874445, 1.471], [-1.292659, 7.691063, 1.471], [1.251442, 7.783587, 1.471], [-1.413303, 11.519246, 1.471], [2.907938, 3.932273, 0.0], [-0.122185, 7.633235, 0.0], [1.318439, 1.850481, 1.471], [1.467315, 9.715027, 1.471], [4.245953, 1.040896, 0.0], [-1.4602, 10.524612, 0.0], [-0.019576, 4.741858, 1.471], [2.805329, 6.82365, 1.471]]}, "structure_after_relaxing_A": {"symbols": ["O", "O", "O", "O", "O", "O", "O", "O", "O", "O", "O", "O", "Al", "Al", "Al", "Al", "Al", "Al", "Ga", "Ga"], "cell": [[5.667, 0.0, 0.0], [-2.881247, 11.565508, 0.0], [0.0, 0.0, 2.930241]], "positions": [[0.162667, 1.8272, 0.0], [2.708492, 1.967221, 0.0], [0.027198, 5.819328, -0.0], [2.758555, 5.74618, 0.0], [0.077261, 9.598287, -0.0], [2.623086, 9.738308, -0.0], [4.198749, 0.071037, 1.465121], [1.543709, 3.716749, 1.465121], [4.049428, 3.843397, 1.465121], [-1.263675, 7.722111, 1.465121], [1.242045, 7.848759, 1.465121], [-1.412996, 11.494471, 1.465121], [2.879989, 3.889404, 0.0], [-0.094235, 7.676104, -0.0], [1.337631, 1.789571, 1.465121], [1.448122, 9.775937, 1.465121], [4.25369, 1.042102, -0.0], [-1.467937, 10.523406, 0.0], [-0.022983, 4.72872, 1.465121], [2.808737, 6.836788, 1.465121]]}}], "superlattice": {"thicknesses_A": {"β-Al₀.₂₅Ga₁.₇₅O₃": 10.7, "β-Al₁.₅Ga₀.₅O₃": 10.3}, "atoms_held": [2, 5, 9, 12, 16, 19, 22, 25, 29, 32, 36, 39, 44, 47, 50, 53, 58, 61, 64, 67, 71, 74, 78, 81, 85, 88, 93, 96, 100, 103, 107, 110, 113, 116, 121, 124, 127, 130, 135, 138], "structure_before_relaxing_A": {"symbols": ["O", "O", "O", "O", "O", "O", "O", "O", "O", "O", "O", "O", "O", "O", "O", "O", "O", "O", "O", "O", "O", "O", "O", "O", "O", "O", "O", "O", "O", "O", "O", "O", "O", "O", "O", "O", "O", "O", "O", "O", "O", "O", "Al", "Al", "Al", "Al", "Ga", "Ga", "Ga", "Ga", "Ga", "Ga", "Ga", "Ga", "Ga", "Ga", "Ga", "Ga", "Ga", "Ga", "Ga", "Ga", "Ga", "Ga", "Ga", "Ga", "Ga", "Ga", "Ga", "Ga", "O", "O", "O", "O", "O", "O", "O", "O", "O", "O", "O", "O", "O", "O", "O", "O", "O", "O", "O", "O", "O", "O", "O", "O", "O", "O", "O", "O", "O", "O", "O", "O", "O", "O", "O", "O", "O", "O", "O", "O", "O", "O", "Al", "Al", "Al", "Al", "Al", "Al", "Al", "Al", "Al", "Al", "Al", "Al", "Al", "Al", "Al", "Al", "Al", "Al", "Al", "Al", "Al", "Ga", "Ga", "Ga", "Ga", "Ga", "Ga", "Ga"], "cell": [[5.667, 0.0, 0.0], [-2.881247, 11.565508, 0.0], [0.0, 0.0, 20.96444]], "positions": [[0.141196, 1.979316, -0.0], [0.141196, 1.979316, 3.059599], [0.141196, 1.979316, 6.119198], [0.141196, 1.979316, 9.178797], [2.697325, 2.05233, 3.059599], [2.697325, 2.05233, 6.119198], [2.697325, 2.05233, 9.178797], [0.00432, 5.717065, -0.0], [0.00432, 5.717065, 3.059599], [0.00432, 5.717065, 6.119198], [0.00432, 5.717065, 9.178797], [2.779562, 5.757926, 3.059599], [2.779562, 5.757926, 6.119198], [2.779562, 5.757926, 9.178797], [0.111745, 9.570576, -0.0], [0.111745, 9.570576, 3.059599], [0.111745, 9.570576, 6.119198], [0.111745, 9.570576, 9.178797], [2.657039, 9.631984, 3.059599], [2.657039, 9.631984, 6.119198], [2.657039, 9.631984, 9.178797], [4.222265, 0.054641, 1.5298], [4.222265, 0.054641, 4.589399], [4.222265, 0.054641, 7.648998], [1.581774, 3.818736, 1.5298], [1.581774, 3.818736, 4.589399], [1.581774, 3.818736, 7.648998], [1.581774, 3.818736, 10.708597], [4.028799, 3.865379, 1.5298], [4.028799, 3.865379, 4.589399], [4.028799, 3.865379, 7.648998], [-1.31992, 7.702935, 1.5298], [-1.31992, 7.702935, 4.589399], [-1.31992, 7.702935, 7.648998], [-1.31992, 7.702935, 10.708597], [1.239798, 7.752505, 1.5298], [1.239798, 7.752505, 4.589399], [1.239798, 7.752505, 7.648998], [-1.419409, 11.547343, 1.5298], [-1.419409, 11.547343, 4.589399], [-1.419409, 11.547343, 7.648998], [-1.419409, 11.547343, 10.708597], [2.907637, 3.932029, -0.0], [2.907637, 3.932029, 3.059599], [2.907637, 3.932029, 6.119198], [2.907637, 3.932029, 9.178797], [-0.1404, 7.612265, 3.059599], [-0.1404, 7.612265, 6.119198], [-0.1404, 7.612265, 9.178797], [1.324174, 1.877549, 1.5298], [1.324174, 1.877549, 4.589399], [1.324174, 1.877549, 7.648998], [1.484141, 9.708333, 1.5298], [1.484141, 9.708333, 4.589399], [1.484141, 9.708333, 7.648998], [1.484141, 9.708333, 10.708597], [4.24556, 1.059366, -0.0], [4.24556, 1.059366, 3.059599], [4.24556, 1.059366, 6.119198], [4.24556, 1.059366, 9.178797], [-1.446886, 10.539587, 3.059599], [-1.446886, 10.539587, 6.119198], [-1.446886, 10.539587, 9.178797], [-0.034701, 4.710467, 1.5298], [-0.034701, 4.710467, 4.589399], [-0.034701, 4.710467, 7.648998], [2.793514, 6.76475, 1.5298], [2.793514, 6.76475, 4.589399], [2.793514, 6.76475, 7.648998], [2.793514, 6.76475, 10.708597], [0.162667, 1.8272, 12.173717], [0.162667, 1.8272, 15.103958], [0.162667, 1.8272, 18.034199], [2.708492, 1.967221, 12.173717], [2.708492, 1.967221, 15.103958], [2.708492, 1.967221, 18.034199], [2.708492, 1.967221, -0.0], [0.027198, 5.819328, 12.173717], [0.027198, 5.819328, 15.103958], [0.027198, 5.819328, 18.034199], [2.758555, 5.74618, 12.173717], [2.758555, 5.74618, 15.103958], [2.758555, 5.74618, 18.034199], [2.758555, 5.74618, -0.0], [0.077261, 9.598287, 12.173717], [0.077261, 9.598287, 15.103958], [0.077261, 9.598287, 18.034199], [2.623086, 9.738308, 12.173717], [2.623086, 9.738308, 15.103958], [2.623086, 9.738308, 18.034199], [2.623086, 9.738308, -0.0], [4.198749, 0.071037, 10.708597], [4.198749, 0.071037, 13.638838], [4.198749, 0.071037, 16.569079], [4.198749, 0.071037, 19.49932], [1.543709, 3.716749, 13.638838], [1.543709, 3.716749, 16.569079], [1.543709, 3.716749, 19.49932], [4.049428, 3.843397, 10.708597], [4.049428, 3.843397, 13.638838], [4.049428, 3.843397, 16.569079], [4.049428, 3.843397, 19.49932], [-1.263675, 7.722111, 13.638838], [-1.263675, 7.722111, 16.569079], [-1.263675, 7.722111, 19.49932], [1.242045, 7.848759, 10.708597], [1.242045, 7.848759, 13.638838], [1.242045, 7.848759, 16.569079], [1.242045, 7.848759, 19.49932], [-1.412996, 11.494471, 13.638838], [-1.412996, 11.494471, 16.569079], [-1.412996, 11.494471, 19.49932], [2.879989, 3.889404, 12.173717], [2.879989, 3.889404, 15.103958], [2.879989, 3.889404, 18.034199], [-0.094235, 7.676104, 12.173717], [-0.094235, 7.676104, 15.103958], [-0.094235, 7.676104, 18.034199], [-0.094235, 7.676104, -0.0], [1.337631, 1.789571, 10.708597], [1.337631, 1.789571, 13.638838], [1.337631, 1.789571, 16.569079], [1.337631, 1.789571, 19.49932], [1.448122, 9.775937, 13.638838], [1.448122, 9.775937, 16.569079], [1.448122, 9.775937, 19.49932], [4.25369, 1.042102, 12.173717], [4.25369, 1.042102, 15.103958], [4.25369, 1.042102, 18.034199], [-1.467937, 10.523406, 12.173717], [-1.467937, 10.523406, 15.103958], [-1.467937, 10.523406, 18.034199], [-1.467937, 10.523406, -0.0], [-0.022983, 4.72872, 10.708597], [-0.022983, 4.72872, 13.638838], [-0.022983, 4.72872, 16.569079], [-0.022983, 4.72872, 19.49932], [2.808737, 6.836788, 13.638838], [2.808737, 6.836788, 16.569079], [2.808737, 6.836788, 19.49932]]}, "structure_after_relaxing_A": {"symbols": ["O", "O", "O", "O", "O", "O", "O", "O", "O", "O", "O", "O", "O", "O", "O", "O", "O", "O", "O", "O", "O", "O", "O", "O", "O", "O", "O", "O", "O", "O", "O", "O", "O", "O", "O", "O", "O", "O", "O", "O", "O", "O", "Al", "Al", "Al", "Al", "Ga", "Ga", "Ga", "Ga", "Ga", "Ga", "Ga", "Ga", "Ga", "Ga", "Ga", "Ga", "Ga", "Ga", "Ga", "Ga", "Ga", "Ga", "Ga", "Ga", "Ga", "Ga", "Ga", "Ga", "O", "O", "O", "O", "O", "O", "O", "O", "O", "O", "O", "O", "O", "O", "O", "O", "O", "O", "O", "O", "O", "O", "O", "O", "O", "O", "O", "O", "O", "O", "O", "O", "O", "O", "O", "O", "O", "O", "O", "O", "O", "O", "Al", "Al", "Al", "Al", "Al", "Al", "Al", "Al", "Al", "Al", "Al", "Al", "Al", "Al", "Al", "Al", "Al", "Al", "Al", "Al", "Al", "Ga", "Ga", "Ga", "Ga", "Ga", "Ga", "Ga"], "cell": [[5.667, 0.0, 0.0], [-2.881247, 11.565508, 0.0], [0.0, 0.0, 20.96444]], "positions": [[0.169935, 1.925151, -0.028634], [0.149154, 1.959863, 3.053707], [0.141196, 1.979316, 6.119198], [0.18509, 1.929947, 9.233036], [2.691284, 2.047378, 3.056827], [2.697325, 2.05233, 6.119198], [2.680356, 2.030712, 9.21431], [0.014633, 5.802116, 0.048227], [0.009492, 5.733706, 3.068725], [0.00432, 5.717065, 6.119198], [0.011247, 5.731702, 9.158321], [2.782107, 5.767532, 3.054868], [2.779562, 5.757926, 6.119198], [2.772448, 5.756148, 9.166771], [0.061317, 9.575656, -0.015933], [0.112964, 9.57148, 3.0602], [0.111745, 9.570576, 6.119198], [0.114181, 9.585326, 9.17126], [2.657935, 9.624578, 3.052332], [2.657039, 9.631984, 6.119198], [2.66231, 9.644289, 9.179277], [4.208983, 0.0605, 1.544487], [4.222265, 0.054641, 4.589399], [4.229971, 0.067278, 7.654851], [1.571886, 3.805542, 1.537506], [1.581774, 3.818736, 4.589399], [1.576852, 3.809983, 7.654326], [1.554826, 3.74343, 10.689826], [4.039253, 3.858593, 1.545743], [4.028799, 3.865379, 4.589399], [4.029543, 3.849083, 7.649047], [-1.290766, 7.71219, 1.482196], [-1.31992, 7.702935, 4.589399], [-1.322428, 7.706911, 7.648087], [-1.294321, 7.714849, 10.72877], [1.234844, 7.777096, 1.47269], [1.239798, 7.752505, 4.589399], [1.239341, 7.760477, 7.651273], [-1.42508, 11.492164, 1.480021], [-1.419409, 11.547343, 4.589399], [-1.413639, 11.547906, 7.644168], [-1.413916, 11.547534, 10.731522], [2.89108, 3.919173, 0.040042], [2.90193, 3.931608, 3.058802], [2.907637, 3.932029, 6.119198], [2.893721, 3.917633, 9.167741], [-0.148081, 7.627797, 3.049339], [-0.1404, 7.612265, 6.119198], [-0.14143, 7.630444, 9.178447], [1.319916, 1.84173, 1.518402], [1.324174, 1.877549, 4.589399], [1.317195, 1.870073, 7.662003], [1.489995, 9.725813, 1.510104], [1.484141, 9.708333, 4.589399], [1.485068, 9.719013, 7.650669], [1.485242, 9.747575, 10.706], [4.24997, 1.04955, 0.006619], [4.242137, 1.064508, 3.067023], [4.24556, 1.059366, 6.119198], [4.254834, 1.07323, 9.18746], [-1.447934, 10.544244, 3.049626], [-1.446886, 10.539587, 6.119198], [-1.443721, 10.563561, 9.188319], [-0.032534, 4.733899, 1.536963], [-0.034701, 4.710467, 4.589399], [-0.039537, 4.709897, 7.643586], [2.804516, 6.795566, 1.538222], [2.793514, 6.76475, 4.589399], [2.790025, 6.771077, 7.642779], [2.803158, 6.796069, 10.673275], [0.167637, 1.861602, 12.170524], [0.162667, 1.8272, 15.103958], [0.163515, 1.833367, 18.033325], [2.714806, 1.987562, 12.160909], [2.708492, 1.967221, 15.103958], [2.712377, 1.975515, 18.04208], [2.682195, 2.026459, -0.008219], [0.015752, 5.798742, 12.150256], [0.027198, 5.819328, 15.103958], [0.026319, 5.812858, 18.041804], [2.758358, 5.739037, 12.162458], [2.758555, 5.74618, 15.103958], [2.761417, 5.754843, 18.041207], [2.764222, 5.75344, 0.037743], [0.061325, 9.583277, 12.210509], [0.077261, 9.598287, 15.103958], [0.071827, 9.590093, 18.037559], [2.66444, 9.725244, 12.230635], [2.623086, 9.738308, 15.103958], [2.628864, 9.728621, 18.03001], [2.650869, 9.723453, -0.036331], [4.210819, 0.088175, 10.725553], [4.203008, 0.078953, 13.632093], [4.198749, 0.071037, 16.569079], [4.193037, 0.030466, 19.455125], [1.546285, 3.721133, 13.639323], [1.543709, 3.716749, 16.569079], [1.55004, 3.744045, 19.496614], [4.036301, 3.857822, 10.663099], [4.049541, 3.842725, 13.630969], [4.049428, 3.843397, 16.569079], [4.04548, 3.864183, 19.521575], [-1.261521, 7.700301, 13.643644], [-1.263675, 7.722111, 16.569079], [-1.258206, 7.696833, 19.510983], [1.236617, 7.781989, 10.73569], [1.240216, 7.839409, 13.642958], [1.242045, 7.848759, 16.569079], [1.24012, 7.8322, 19.506908], [-1.405088, 11.513443, 13.646251], [-1.412996, 11.494471, 16.569079], [-1.41389, 11.514963, 19.512965], [2.886175, 3.899243, 12.156084], [2.879989, 3.889404, 15.103958], [2.882417, 3.905007, 18.044568], [-0.101803, 7.655854, 12.179126], [-0.094235, 7.676104, 15.103958], [-0.09967, 7.665988, 18.036759], [-0.104505, 7.654397, 0.020078], [1.350694, 1.840014, 10.707772], [1.338968, 1.804242, 13.642813], [1.337631, 1.789571, 16.569079], [1.349943, 1.819254, 19.485143], [1.444748, 9.772548, 13.650421], [1.448122, 9.775937, 16.569079], [1.444624, 9.747179, 19.48882], [4.262976, 1.07089, 12.180001], [4.25369, 1.042102, 15.103958], [4.255569, 1.048331, 18.026916], [-1.450066, 10.543027, 12.183013], [-1.467937, 10.523406, 15.103958], [-1.468288, 10.530073, 18.04376], [-1.454211, 10.523602, 0.00442], [-0.025987, 4.712844, 10.675098], [-0.023, 4.73048, 13.633242], [-0.022983, 4.72872, 16.569079], [-0.022057, 4.736574, 19.522776], [2.805935, 6.830079, 13.631012], [2.808737, 6.836788, 16.569079], [2.809063, 6.828757, 19.521453]]}}, "run_times": ["r²SCAN relaxation of a strained layer in the DFT code, 2 runs (20 atoms): 22 to 30 s each on 16 vCPUs (AMD EPYC).", "r²SCAN bands and permittivity of a strained layer in the DFT code, 2 runs (20 atoms): 74 to 127 s each on 16 vCPUs (AMD EPYC, Intel Xeon).", "r²SCAN, HSE06, dielectric-dependent hybrid and spin–orbit levels of a strained layer in the DFT code, 2 runs (20 atoms): 105 to 122 s each on 16 vCPUs (AMD EPYC, Intel Xeon).", "r²SCAN relaxation of the superlattice (140 atoms): 90 s on 16 vCPUs (AMD EPYC)."]}